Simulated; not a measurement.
{"material": "amorphous Si₀.₇Ca₀.₃O₁.₇ on 4H-SiC", "family": "amorphous insulators on GaN and silicon carbide", "design": {"channel": "4H-SiC", "host": "Si", "guest": "Ca", "share": 0.3, "nitrogen": 0}, "what": "one cell of amorphous Si₀.₇Ca₀.₃O₁.₇", "formula": "Ca13O73Si30", "method": "Quenched from the melt with the learned potential PET-MAD, which also gave the vibrations, and relaxed with its cell in r²SCAN (our DFT code). The gap with vibrations is from one snapshot, so its difference from the gap at rest is noisy. A gap is at Γ. It passes over one filled level for every 20 anions, and up to as many empty ones that are spread over fewer than ten atoms. The optical permittivity is from r²SCAN in VASP.", "check_against_measurements": {"summary": "Barriers for holes were compared with 18 photoemission values from three groups, mostly of simple oxides on GaN. A change of insulator within one group's values was 0.63 eV off, against 1.03 eV for predicting no change, but among the metal oxides alone it was hardly better than predicting no change. Barriers for electrons failed the same check (1.6 eV off, no better than no change), and oxynitrides, the interface's own dipole and the other properties are unchecked.", "properties": {"barrier for holes": {"bar": "missed, with an error in a change of 0.63 eV, where 0.5 was allowed and predicting no change gives 1.03", "least_change_taken_as_resolved": "0.65 eV"}}, "failed": {"barrier for electrons": "an error in a change of 1.63 eV, against a bar of 0.50 and 1.60 for predicting no change"}}, "known_limit": "Against 12 measured cases on GaN and SiC, ten of this method's conduction edges were within about 0.8 eV, as often high as low. MgO's was about 3 eV too low, and that of an oxide of Al and Ti 1.5 eV too high. So a change in the barrier for electrons between insulators was no better than predicting none.", "caveats": ["By our own rule, a cell is partly crystallised if its cations' strongest Bragg peak is over half a perfect crystal's. Glassy ones have 0.15 to 0.4 of it, and some lie between.", "The hybrid's gaps of these glasses can miss those of real films by about 2 eV either way. Silica's is 9.9 eV against a measured 8.9 (Afanas'ev and Stesmans, 2000), and MgO's barriers on GaN are 2.3 eV for holes and 0.1 for electrons, against a measured 1.2 and 2.8 (Supardan and colleagues, 2019)."], "quench_ps": 14.1, "partly_crystallised": false, "density_g_cm3": 2.431, "optical_permittivity_zz": 2.338, "gap_ev": {"r2scan": 4.991, "hse06": 6.06, "dielectric_dependent_pbe0": 8.556, "dielectric_dependent_pbe0_with_vibrations": 8.186}, "cations": {"Ca": {"anions_around": 5.462, "median_bond_angstrom": 2.383}, "Si": {"anions_around": 4.033, "median_bond_angstrom": 1.627}}, "largest_force_left_ev_angstrom": 0.044, "structure_from_learned_potential": {"lattice_angstrom": [[12.021, 0.0, 0.0], [0.0, 12.021, 0.0], [0.0, 0.0, 12.021]], "sites_fractional": [["O", 0.8138, 0.7315, 0.9968], ["O", 0.6157, 0.4179, 0.1128], ["O", 0.7527, 0.2038, 0.6833], ["O", 0.0486, 0.4527, 0.043], ["O", 0.1912, 0.2281, 0.6973], ["O", 0.6832, 0.0195, 0.594], ["O", 0.9639, 0.888, 0.9887], ["Si", 0.9496, 0.4324, 0.6162], ["O", 0.2888, 0.6075, 0.2185], ["O", 0.9017, 0.7598, 0.3427], ["O", 0.6983, 0.2167, 0.0554], ["O", 0.8064, 0.586, 0.2284], ["O", 0.3406, 0.5569, 0.7557], ["O", 0.5286, 0.0229, 0.2729], ["Si", 0.365, 0.506, 0.6318], ["O", 0.1757, 0.9103, 0.0216], ["Si", 0.3745, 0.8415, 0.6213], ["Si", 0.0943, 0.8574, 0.9311], ["O", 0.5018, 0.4798, 0.6351], ["O", 0.3839, 0.9692, 0.6061], ["O", 0.2748, 0.3016, 0.0633], ["Si", 0.2432, 0.2833, 0.5863], ["Si", 0.243, 0.2127, 0.1636], ["Ca", 0.7068, 0.5814, 0.0542], ["Si", 0.8146, 0.989, 0.5855], ["O", 0.4397, 0.809, 0.9699], ["Si", 0.5917, 0.9788, 0.1597], ["O", 0.8923, 0.3208, 0.5642], ["O", 0.5979, 0.8105, 0.8173], ["Ca", 0.3451, 0.9947, 0.0157], ["Ca", 0.5715, 0.1264, 0.9121], ["Si", 0.0244, 0.4704, 0.9125], ["O", 0.2214, 0.7917, 0.3331], ["O", 0.8444, 0.9002, 0.4877], ["Si", 0.571, 0.4621, 0.5108], ["O", 0.9764, 0.7168, 0.1462], ["Ca", 0.1541, 0.601, 0.0902], ["O", 0.1435, 0.2386, 0.8911], ["O", 0.14, 0.5142, 0.8525], ["O", 0.4222, 0.7184, 0.3574], ["Si", 0.4863, 0.7693, 0.0915], ["O", 0.4838, 0.3751, 0.4508], ["Ca", 0.0132, 0.2642, 0.043], ["O", 0.0014, 0.2853, 0.3271], ["O", 0.3749, 0.8023, 0.1669], ["Ca", 0.3672, 0.0993, 0.7276], ["O", 0.5222, 0.0358, 0.0632], ["O", 0.2211, 0.2875, 0.2719], ["O", 0.2762, 0.4121, 0.604], ["Si", 0.4745, 0.8538, 0.8441], ["Si", 0.9121, 0.6599, 0.2534], ["Ca", 0.0392, 0.9895, 0.1389], ["Ca", 0.7751, 0.8703, 0.8547], ["O", 0.0573, 0.8515, 0.4732], ["O", 0.1081, 0.8798, 0.8042], ["O", 0.1497, 0.4453, 0.3916], ["O", 0.3536, 0.5943, 0.5308], ["Si", 0.6532, 0.298, 0.1594], ["O", 0.8975, 0.1256, 0.1038], ["O", 0.2553, 0.8009, 0.5606], ["Si", 0.9418, 0.8767, 0.3969], ["Si", 0.4631, 0.1398, 0.2555], ["O", 0.3143, 0.3736, 0.8605], ["O", 0.9613, 0.9751, 0.3106], ["O", 0.8669, 0.7164, 0.7575], ["O", 0.5358, 0.2393, 0.202], ["Si", 0.837, 0.5919, 0.7955], ["Ca", 0.8696, 0.1487, 0.3092], ["O", 0.8635, 0.9466, 0.7001], ["O", 0.7482, 0.2932, 0.2554], ["O", 0.9198, 0.5534, 0.899], ["O", 0.1369, 0.1444, 0.1246], ["O", 0.0625, 0.3872, 0.6743], ["Si", 0.9402, 0.7536, 0.0195], ["O", 0.586, 0.1992, 0.5247], ["Ca", 0.4263, 0.493, 0.1212], ["O", 0.5593, 0.5881, 0.4587], ["Si", 0.1719, 0.777, 0.4586], ["O", 0.3468, 0.1261, 0.183], ["O", 0.7464, 0.038, 0.9467], ["Si", 0.6388, 0.1423, 0.6366], ["O", 0.0626, 0.7213, 0.9589], ["O", 0.3894, 0.7957, 0.7514], ["O", 0.8708, 0.5046, 0.6946], ["Si", 0.0733, 0.2782, 0.7677], ["O", 0.528, 0.6437, 0.091], ["Si", 0.0684, 0.5458, 0.4187], ["O", 0.987, 0.3503, 0.8608], ["O", 0.7203, 0.0253, 0.1686], ["Si", 0.4534, 0.668, 0.4751], ["O", 0.4777, 0.7654, 0.5646], ["Si", 0.273, 0.2647, 0.9292], ["O", 0.3103, 0.5554, 0.9829], ["O", 0.8784, 0.1049, 0.5394], ["O", 0.4215, 0.1787, 0.376], ["O", 0.449, 0.9825, 0.8512], ["O", 0.5881, 0.8448, 0.1428], ["Si", 0.8776, 0.2052, 0.6327], ["Ca", 0.9965, 0.8204, 0.6753], ["Si", 0.3235, 0.7259, 0.2668], ["Ca", 0.8147, 0.4313, 0.3643], ["O", 0.3543, 0.1626, 0.9136], ["Ca", 0.5684, 0.6427, 0.7448], ["O", 0.1283, 0.6502, 0.4757], ["O", 0.5496, 0.1492, 0.7318], ["Si", 0.772, 0.098, 0.0617], ["O", 0.0095, 0.5766, 0.3016], ["O", 0.9763, 0.1906, 0.7235], ["O", 0.969, 0.5057, 0.502], ["Si", 0.2755, 0.5043, 0.866], ["Si", 0.4676, 0.2439, 0.482], ["O", 0.7105, 0.5742, 0.8364], ["O", 0.1665, 0.2545, 0.4805], ["Si", 0.1258, 0.314, 0.3649], ["O", 0.6963, 0.4308, 0.5044], ["O", 0.3678, 0.2268, 0.5743]]}, "structure_after_r2scan": {"lattice_angstrom": [[11.618, 0.011, 0.003], [0.011, 12.396, 0.032], [0.003, 0.032, 12.008]], "sites_fractional": [["O", 0.8111, 0.7312, 0.9941], ["O", 0.6187, 0.4136, 0.1069], ["O", 0.7488, 0.1935, 0.6946], ["O", 0.0484, 0.454, 0.0453], ["O", 0.1923, 0.2312, 0.7001], ["O", 0.6798, 0.0202, 0.5936], ["O", 0.962, 0.8841, 0.9884], ["Si", 0.9425, 0.4267, 0.62], ["O", 0.2928, 0.6028, 0.2211], ["O", 0.8912, 0.7674, 0.3338], ["O", 0.6982, 0.2139, 0.0476], ["O", 0.8006, 0.589, 0.2237], ["O", 0.3495, 0.5541, 0.7586], ["O", 0.5302, 0.0258, 0.2723], ["Si", 0.3706, 0.504, 0.6339], ["O", 0.1771, 0.9135, 0.0204], ["Si", 0.3733, 0.8362, 0.6226], ["Si", 0.097, 0.8568, 0.9303], ["O", 0.5112, 0.4784, 0.6333], ["O", 0.3841, 0.96, 0.6061], ["O", 0.2807, 0.301, 0.065], ["Si", 0.2438, 0.2885, 0.5899], ["Si", 0.2436, 0.217, 0.166], ["Ca", 0.7102, 0.5792, 0.046], ["Si", 0.8151, 0.9891, 0.5826], ["O", 0.4382, 0.8112, 0.9729], ["Si", 0.5923, 0.9793, 0.159], ["O", 0.8856, 0.3151, 0.5759], ["O", 0.5967, 0.8167, 0.8164], ["Ca", 0.3422, 0.0039, 0.0156], ["Ca", 0.5687, 0.1244, 0.9058], ["Si", 0.0225, 0.47, 0.9145], ["O", 0.2131, 0.7774, 0.3326], ["O", 0.836, 0.9121, 0.4754], ["Si", 0.5783, 0.462, 0.5074], ["O", 0.9784, 0.7116, 0.1453], ["Ca", 0.1554, 0.6007, 0.0895], ["O", 0.1448, 0.2453, 0.8948], ["O", 0.1409, 0.5127, 0.8524], ["O", 0.4226, 0.7173, 0.3628], ["Si", 0.4873, 0.7707, 0.0935], ["O", 0.487, 0.3758, 0.4504], ["Ca", 0.0083, 0.2703, 0.0449], ["O", 0.9977, 0.2982, 0.3274], ["O", 0.3714, 0.7956, 0.1701], ["Ca", 0.3537, 0.0907, 0.7223], ["O", 0.5234, 0.0349, 0.0604], ["O", 0.2232, 0.2919, 0.273], ["O", 0.279, 0.4125, 0.6098], ["Si", 0.4687, 0.8556, 0.8463], ["Si", 0.9059, 0.6639, 0.2535], ["Ca", 0.0396, 0.9944, 0.1318], ["Ca", 0.7782, 0.8716, 0.8539], ["O", 0.0502, 0.846, 0.4699], ["O", 0.1108, 0.8792, 0.803], ["O", 0.1531, 0.4527, 0.388], ["O", 0.3537, 0.5917, 0.5349], ["Si", 0.6569, 0.2959, 0.1512], ["O", 0.9012, 0.1265, 0.0992], ["O", 0.2513, 0.7957, 0.561], ["Si", 0.9366, 0.8792, 0.3889], ["Si", 0.4668, 0.1415, 0.2571], ["O", 0.3208, 0.3757, 0.8639], ["O", 0.9655, 0.975, 0.3045], ["O", 0.8689, 0.7108, 0.7549], ["O", 0.5399, 0.2374, 0.2005], ["Si", 0.834, 0.5915, 0.7946], ["Ca", 0.8758, 0.1511, 0.3051], ["O", 0.8657, 0.9358, 0.6923], ["O", 0.7587, 0.2916, 0.2432], ["O", 0.9163, 0.5532, 0.9012], ["O", 0.1333, 0.1517, 0.1275], ["O", 0.0606, 0.3852, 0.6791], ["Si", 0.9407, 0.7534, 0.0203], ["O", 0.5939, 0.2039, 0.5257], ["Ca", 0.433, 0.4972, 0.1241], ["O", 0.5631, 0.5853, 0.4577], ["Si", 0.1656, 0.7695, 0.4593], ["O", 0.3462, 0.1286, 0.1862], ["O", 0.7485, 0.0377, 0.9418], ["Si", 0.6349, 0.138, 0.6372], ["O", 0.0677, 0.7245, 0.9588], ["O", 0.3838, 0.7935, 0.7541], ["O", 0.8648, 0.5024, 0.6968], ["Si", 0.0721, 0.2812, 0.7731], ["O", 0.5324, 0.649, 0.0922], ["Si", 0.0655, 0.5455, 0.4244], ["O", 0.9821, 0.3535, 0.8654], ["O", 0.7246, 0.0258, 0.1646], ["Si", 0.4558, 0.6644, 0.4786], ["O", 0.4796, 0.7576, 0.5704], ["Si", 0.2793, 0.2682, 0.9306], ["O", 0.3152, 0.5533, 0.9843], ["O", 0.8826, 0.1044, 0.5481], ["O", 0.4268, 0.1819, 0.3775], ["O", 0.4364, 0.9796, 0.8511], ["O", 0.5877, 0.8491, 0.1455], ["Si", 0.8765, 0.2012, 0.6416], ["Ca", 0.0023, 0.8112, 0.6738], ["Si", 0.3232, 0.7188, 0.2693], ["Ca", 0.8243, 0.4306, 0.3476], ["O", 0.3594, 0.1668, 0.9112], ["Ca", 0.5596, 0.6527, 0.7467], ["O", 0.1198, 0.6479, 0.4865], ["O", 0.5369, 0.1411, 0.7267], ["Si", 0.7728, 0.0976, 0.0561], ["O", 0.0012, 0.5824, 0.311], ["O", 0.9759, 0.1908, 0.7353], ["O", 0.9666, 0.494, 0.504], ["Si", 0.2807, 0.5023, 0.868], ["Si", 0.472, 0.2484, 0.482], ["O", 0.703, 0.5787, 0.8367], ["O", 0.1637, 0.2669, 0.483], ["Si", 0.1268, 0.3244, 0.3658], ["O", 0.7069, 0.4313, 0.492], ["O", 0.3695, 0.2296, 0.5741]]}, "run_times": ["r²SCAN and HSE06 on the channel's crystal in our DFT code (8 atoms): 8 s on 16 vCPUs (Intel Xeon).", "melt, quench and vibrations of the glass with PET-MAD, 6 runs (116 atoms): 2,373 to 3,043 s each on 4 vCPUs (AMD EPYC).", "r²SCAN relaxation of the glass in our DFT code, 6 runs (116 atoms): 282 to 1,093 s each on 16 vCPUs (AMD EPYC, Intel Xeon).", "levels of the glass in our DFT code, once with HSE06 and twice with dielectric-dependent PBE0, 6 runs (116 atoms): 269 to 482 s each on 16 vCPUs (AMD EPYC, Intel Xeon).", "melt and quench of the insulator on the channel with PET-MAD, 10 runs (288 atoms): 1,210 to 2,579 s each on 16 vCPUs (AMD EPYC).", "r²SCAN relaxation of the stack in our DFT code, 10 runs (384 atoms): 180 to 363 s each on 16 vCPUs (AMD EPYC, Intel Xeon)."]}